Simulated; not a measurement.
{"formula": "Hf6BAs2", "space_group": "P-62m", "property": "optical response and colour of a metal", "method": {"name": "r²SCAN", "program": "dft", "known_error": "In our tests on 21 metals, its reflectance near 633 nm missed the measured one by 4 percentage points in the median, but by 19 to 28 in copper, TiN and AuAl₂, and in an earlier test by 38 in VN."}, "notes": ["The spectrum is that of independent particles, without local fields or spin–orbit coupling. The free electrons' damping isn't calculated, but taken as 0.1 eV. The transitions between bands are smeared by 0.1 eV, and their lifetimes, which would smooth peaks and dips, are left out.", "A reflectance is a flat surface's at normal incidence, and the colour is that of its mirror reflection in daylight. They and ε are means over polarisations. The film is free-standing and has that mean ε, and the sunlight is AM1.5G. The sphere is far smaller than the wavelength, and a value for a range is a mean over photon energy.", "The lowest plasmon is taken as the first energy at which ε₁ rises through zero with an ε₂ under 2, or under 5 if that zero is sharp. The strongest peak of energy loss can lie far higher. Over 8 eV ε₁ often grazes zero, so the plasmon can be many eV wide, and another zero could have counted. Its energy hasn't been tested against measurement."], "values": {"unscreened_plasma_energy_of_free_electrons_eV": 2.61, "least_unscreened_plasma_energy_over_polarisations_eV": 1.42, "polarisation_of_plasmon_and_onset": "along c", "lowest_plasmon_eV": 19.14, "interband_onset_eV": null, "reflectance_percent": {"450 nm": 52, "550 nm": 56, "633 nm": 58, "650 nm": 58}, "permittivity_at_633_nm": {"ε1": 3.2, "ε2": 29}, "interband_ε2": {"0.5 eV": 36, "0.75 eV": 29, "1 eV": 22, "1.25 eV": 24, "1.5 eV": 29, "2 eV": 27, "3 eV": 11, "5 eV": 12}, "colour_CIELAB": {"L*": 79, "a*": 0, "b*": 4, "C*": 4}, "sunlight_absorbed_by_an_opaque_piece_percent": 46, "daylight_through_a_10_nm_film_percent": 19, "width_of_hyperbolic_range_eV": 0.19, "absorption_of_a_small_sphere_in_water_um2_per_um3": {"400 to 700 nm": 14, "700 to 1350 nm": 3.3}, "mean_interband_ε2_from_800_to_2500_nm": 27}, "structure": {"cell": {"a": 7.192, "c": 3.598}, "sites": [["Hf", "3f", 0.4045, 0, 0], ["Hf", "3g", 0.7615, 0, 0.5], ["B", "1a", 0, 0, 0], ["As", "2d", "1/3", "2/3", 0.5]], "relaxed_in": "r²SCAN", "starting_structure": "a calculated one from the Open Quantum Materials Database"}, "ground_state": {"method": "r²SCAN", "program": "dft", "energy_above_hull_meV_per_atom": 10, "magnetic_order": "none"}, "notes_on_the_results": {"notes": ["The free electrons' plasma energy is 2.61 eV (1.4 across c and 4.1 along c). The plasmon is given for light polarised along c, where the crystal conducts best. That polarisation's ε₁ first rises through zero at 0.90 eV, but with an ε₂ of 11 that is too damped to count as a plasmon. The lowest zero that is sharp, or has little loss, is the plasmon at 19.14 eV.", "Up to 8 eV, the mean ε₂ of the transitions between bands has local peaks of 39 at 0.6 eV, 34 at 1.7 eV and 15 at 3.9 eV. For light polarised along c, the ε₂ of the transitions between bands is already over 1 at 0.3 eV, the lowest energy that is looked at, so no onset is given. A clear window, in which it stays under 1 just above the plasmon, is looked for only where the plasmon lies under 5 eV.", "At 633 nm, depending on the polarisation, it reflects 59% across c and 55% along c, a contrast of 4 points.", "Between 0.5 and 5 eV, a small sphere of it in water absorbs with its most prominent peak at 3.00 eV, where its cross-section for each volume is 26 μm² per μm³ and ε is −0.24 + 10i for the polarisation that absorbs most. By 5 eV that cross-section has risen further, to 42. The sphere's plasmon needs ε₁ near −3.5 and a small ε₂.", "From 0.3 eV, the lowest energy that is looked at, to 0.49 eV the crystal is hyperbolic: ε₁ is negative for one polarisation and positive for another, and in both larger in size than ε₂. The loss matters least at 0.36 eV, where ε is 44 + 34i across c and −84 + 56i along c. Its upper end is set by the positive ε₁, and just beyond it ε is 44 + 44i across c."]}, "run_times": {"this_property": ["r²SCAN single point with independent-particle optics (9 atoms, 432 k-points, 173 bands, k·p interpolation between the k-points): 2.6 min on 4 vCPUs (AMD EPYC)."]}}